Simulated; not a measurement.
{"formula": "HfSnS2", "space_group": "R-3m", "property": "relaxed structure and formation energy", "method": {"name": "r²SCAN", "program": "dft", "known_error": "On compounds other than oxides and halides in our tests, it missed measured formation enthalpies by 0.06 eV per atom and volumes by 1.6% on average. Its competing phases and elements may have used any of our builds. Put on one zero, their energies agreed within 0.13 meV per atom in nine of ten, but about one magnetic run in fifty ended in another state."}, "notes": ["A learned potential took the relaxation's first steps, and DFT finished it. No distortion of lower symmetry was looked for, except any that an order of spins or orbitals brings, so the crystal may be unstable against one.", "The values with spin–orbit coupling rest on a further run, with no atom moved. All the others leave it out.", "The hull is built from a list of measured and predicted phases of these elements, in the same method. Most of those were relaxed by a learned potential and then loosely by DFT, which in a few left the potential's cell as it was.", "In our tests the cohesive energies of 22 transition metals missed by 0.4 eV per atom on average, and a compound carries its elements' errors in proportion.", "The states at the Fermi level are averaged over about 0.1 eV.", "The formation energy is relative to hcp Hf, grey Sn and orthorhombic S₈.", "Our list of phases has no other structure of this formula, so none was compared."], "structure": {"cell": {"a": 3.535, "c": 26.303}, "sites": [["Hf", "3a", 0, 0, 0], ["Sn", "3b", 0, 0, 0.5], ["S", "6c", 0, 0, 0.3909]], "relaxed_in": "r²SCAN", "before_relaxation": {"source": "a calculated one from the Alexandria database", "space_group": "R-3m", "cell": {"a": 3.536, "c": 26.467}, "sites": [["Hf", "3a", 0, 0, 0], ["Sn", "3b", 0, 0, 0.5], ["S", "6c", 0, 0, 0.3911]]}}, "values": {"formation_energy_eV_per_atom": -1.21, "energy_above_hull_meV_per_atom": 144, "cohesive_energy_eV_per_atom": 5.09, "band_gap_eV": 0.0, "states_at_fermi_level_per_eV_per_atom": 0.46, "unenhanced_sommerfeld_coefficient_mJ_per_K2_per_mol_of_atoms": 1.08, "density_g_per_cm3": 6.32, "volume_Å3_per_atom": 23.73, "magnetic_order": "none", "formation_energy_with_spin_orbit_eV_per_atom": -1.205, "band_gap_with_spin_orbit_eV": 0.0, "states_at_fermi_level_with_spin_orbit_per_eV_per_atom": 0.46, "dimensions_of_bonding": 3, "is_polar": false, "nearest_neighbours_Å": {"Hf–S": 2.54, "Sn–S": 2.87}, "neighbours": {"Hf": "6 S at 2.54 Å and 6 Hf at 3.54 Å [HfS₆ octahedron]", "Sn": "2 S at 2.87 Å (180° apart) and 6 Sn at 3.54 Å", "S": "3 Hf at 2.54 Å and 1 Sn at 2.87 Å"}, "lowest_mixture_of_other_formulas": [{"formula": "HfS2", "space_group": "P-3m1", "share_of_atoms": 0.75, "formation_energy_eV_per_atom": -1.804, "structure_is_from": "the Materials Project"}, {"formula": "Sn", "share_of_atoms": 0.25}], "energy_above_that_mixture_meV_per_atom": 144}, "notes_on_the_results": {"notes": ["Through its 6 S, Hf shares edges with 6 Hf. That count leaves out Sn.", "No lower state came from starting with parallel or opposed spins. The first, coarse run had moments, which died in the relaxation."]}, "run_times": {"relaxation_and_ground_state": ["The learned potential PET-MAD, first guess at the structure, which DFT may not use (4 atoms): 10 s on 4 vCPUs (Intel Xeon).", "r²SCAN single point, 7 runs: from 5 s (4 atoms, 432 k-points, light settings) to 10 s (4 atoms, 100 k-points, spin-polarised) on 4 vCPUs, summing to 49 s.", "r²SCAN single point, 2 runs (8 atoms, spin-polarised, light settings): 6 s (200 k-points) and 10 s (216 k-points) on 16 vCPUs.", "r²SCAN relaxation, 3 runs (4 atoms): from 7 s to 13 s (both of those: 512 k-points, spin-polarised, 5 steps) on 16 vCPUs (AMD EPYC), summing to 29 s.", "r²SCAN single point with band energies (4 atoms, 578 k-points, bands at 267 k-points): 12 s on 4 vCPUs (AMD EPYC).", "r²SCAN single point with density of states (4 atoms, 2,000 k-points): 15 s on 4 vCPUs (AMD EPYC).", "r²SCAN+SOC single point with density of states (4 atoms, 2,000 k-points): 14 s on 16 vCPUs (AMD EPYC).", "Together these used 21 vCPU-minutes."]}}